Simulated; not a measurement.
{"material": "amorphous Zr₀.₆Al₀.₄O₁.₈ on GaN", "family": "amorphous insulators on GaN and silicon carbide", "design": {"channel": "GaN", "host": "Zr", "guest": "Al", "share": 0.4, "nitrogen": 0}, "what": "one cell of amorphous Zr₀.₆Al₀.₄O₁.₈", "formula": "Al16Zr24O72", "method": "Quenched from the melt with the learned potential PET-MAD, which also gave the vibrations, and relaxed with its cell in r²SCAN (our DFT code). The gap with vibrations is from one snapshot, so its difference from the gap at rest is noisy. A gap is at Γ. It passes over one filled level for every 20 anions, and up to as many empty ones that are spread over fewer than ten atoms. The optical permittivity is from r²SCAN in VASP.", "check_against_measurements": {"summary": "Barriers for holes were compared with 18 photoemission values from three groups, mostly of simple oxides on GaN. A change of insulator within one group's values was 0.63 eV off, against 1.03 eV for predicting no change, but among the metal oxides alone it was hardly better than predicting no change. Barriers for electrons failed the same check (1.6 eV off, no better than no change), and oxynitrides, the interface's own dipole and the other properties are unchecked.", "properties": {"barrier for holes": {"bar": "missed, with an error in a change of 0.63 eV, where 0.5 was allowed and predicting no change gives 1.03", "least_change_taken_as_resolved": "0.65 eV"}}, "failed": {"barrier for electrons": "an error in a change of 1.63 eV, against a bar of 0.50 and 1.60 for predicting no change"}}, "known_limit": "Against 12 measured cases on GaN and SiC, ten of this method's conduction edges were within about 0.8 eV, as often high as low. MgO's was about 3 eV too low, and that of an oxide of Al and Ti 1.5 eV too high. So a change in the barrier for electrons between insulators was no better than predicting none.", "caveats": ["By our own rule, a cell is partly crystallised if its cations' strongest Bragg peak is over half a perfect crystal's. Glassy ones have 0.15 to 0.4 of it, and some lie between.", "The hybrid's gaps of these glasses can miss those of real films by about 2 eV either way. Silica's is 9.9 eV against a measured 8.9 (Afanas'ev and Stesmans, 2000), and MgO's barriers on GaN are 2.3 eV for holes and 0.1 for electrons, against a measured 1.2 and 2.8 (Supardan and colleagues, 2019)."], "quench_ps": 14.1, "partly_crystallised": false, "density_g_cm3": 4.353, "optical_permittivity_zz": 3.725, "gap_ev": {"r2scan": 4.447, "hse06": 5.55, "dielectric_dependent_pbe0": 6.503, "dielectric_dependent_pbe0_with_vibrations": 6.147}, "cations": {"Al": {"anions_around": 4.625, "median_bond_angstrom": 1.798}, "Zr": {"anions_around": 6.542, "median_bond_angstrom": 2.134}}, "largest_force_left_ev_angstrom": 0.05, "structure_from_learned_potential": {"lattice_angstrom": [[11.357, 0.0, 0.0], [0.0, 11.357, 0.0], [0.0, 0.0, 11.357]], "sites_fractional": [["O", 0.7173, 0.8962, 0.7992], ["O", 0.5262, 0.2277, 0.2506], ["O", 0.7099, 0.6836, 0.6821], ["Zr", 0.1755, 0.4135, 0.2405], ["Al", 0.0421, 0.2372, 0.7169], ["O", 0.4726, 0.7504, 0.78], ["O", 0.0453, 0.3039, 0.2719], ["Zr", 0.3427, 0.7162, 0.1547], ["Al", 0.3767, 0.4661, 0.9835], ["O", 0.3088, 0.1167, 0.0604], ["Al", 0.8207, 0.4036, 0.8228], ["O", 0.516, 0.7605, 0.1404], ["O", 0.8431, 0.312, 0.9672], ["Al", 0.817, 0.6013, 0.6069], ["Al", 0.1178, 0.5807, 0.9844], ["Al", 0.5054, 0.5951, 0.3992], ["Zr", 0.8707, 0.948, 0.8928], ["O", 0.2272, 0.4609, 0.4282], ["Zr", 0.8857, 0.2807, 0.3273], ["O", 0.5143, 0.9758, 0.8886], ["O", 0.0791, 0.9053, 0.8895], ["O", 0.6437, 0.69, 0.9622], ["Zr", 0.8748, 0.9668, 0.1847], ["Zr", 0.4079, 0.2647, 0.1277], ["O", 0.493, 0.1611, 0.7504], ["O", 0.0371, 0.1393, 0.8478], ["O", 0.1027, 0.1199, 0.6392], ["Al", 0.8061, 0.8179, 0.6946], ["O", 0.5101, 0.6692, 0.541], ["O", 0.2449, 0.5032, 0.906], ["O", 0.9264, 0.7166, 0.6138], ["O", 0.3054, 0.4162, 0.1172], ["O", 0.7677, 0.9258, 0.3431], ["O", 0.2419, 0.8381, 0.2455], ["O", 0.3425, 0.8613, 0.0204], ["Zr", 0.2017, 0.9624, 0.0207], ["Zr", 0.2049, 0.5057, 0.7325], ["O", 0.3993, 0.3209, 0.9038], ["O", 0.8978, 0.085, 0.0374], ["O", 0.7292, 0.3754, 0.4192], ["O", 0.0676, 0.7417, 0.3983], ["Al", 0.8985, 0.1868, 0.8983], ["O", 0.8855, 0.2227, 0.5035], ["O", 0.5407, 0.8479, 0.3779], ["O", 0.8281, 0.8548, 0.0372], ["O", 0.9784, 0.9547, 0.4717], ["Zr", 0.5067, 0.353, 0.7523], ["Zr", 0.0551, 0.7702, 0.733], ["O", 0.9774, 0.6457, 0.0694], ["O", 0.104, 0.3736, 0.7089], ["Zr", 0.8893, 0.7941, 0.4313], ["O", 0.7851, 0.2906, 0.1749], ["O", 0.1745, 0.6401, 0.6123], ["O", 0.6492, 0.1188, 0.4164], ["O", 0.5185, 0.9309, 0.6112], ["Al", 0.2978, 0.9195, 0.3628], ["Al", 0.3124, 0.1488, 0.3711], ["O", 0.8271, 0.4623, 0.6646], ["Al", 0.1166, 0.0163, 0.7731], ["O", 0.3844, 0.2404, 0.4715], ["O", 0.8045, 0.622, 0.4532], ["Zr", 0.5631, 0.2873, 0.4106], ["O", 0.7589, 0.5572, 0.1047], ["O", 0.8869, 0.4702, 0.2752], ["O", 0.4185, 0.6173, 0.0125], ["O", 0.164, 0.597, 0.2608], ["O", 0.9359, 0.9339, 0.7227], ["O", 0.6825, 0.337, 0.7908], ["O", 0.0747, 0.4497, 0.0761], ["O", 0.872, 0.5186, 0.9087], ["Zr", 0.5855, 0.5879, 0.1085], ["Zr", 0.895, 0.4407, 0.0927], ["Zr", 0.8157, 0.0467, 0.4808], ["Zr", 0.0681, 0.7463, 0.1998], ["O", 0.7751, 0.8805, 0.5537], ["O", 0.9033, 0.7913, 0.2514], ["Al", 0.4739, 0.8224, 0.5141], ["Zr", 0.824, 0.6812, 0.9759], ["O", 0.3804, 0.6417, 0.3215], ["Al", 0.5569, 0.6533, 0.6961], ["O", 0.0924, 0.631, 0.8332], ["Al", 0.1099, 0.0014, 0.5389], ["O", 0.761, 0.105, 0.8813], ["O", 0.2532, 0.0395, 0.8526], ["O", 0.1528, 0.9051, 0.6574], ["Al", 0.3434, 0.3889, 0.5013], ["Zr", 0.4069, 0.1192, 0.8987], ["O", 0.4031, 0.0288, 0.3191], ["Zr", 0.2174, 0.6527, 0.4335], ["O", 0.8891, 0.7584, 0.8301], ["O", 0.5395, 0.1799, 0.0207], ["O", 0.4723, 0.4464, 0.4305], ["O", 0.2795, 0.2538, 0.2641], ["O", 0.8871, 0.1052, 0.3034], ["O", 0.1883, 0.6998, 0.0596], ["O", 0.7346, 0.1122, 0.6347], ["Zr", 0.5001, 0.8017, 0.9378], ["O", 0.6917, 0.029, 0.1535], ["O", 0.3201, 0.8146, 0.4745], ["O", 0.3457, 0.4164, 0.6529], ["Zr", 0.7112, 0.1756, 0.055], ["Zr", 0.7591, 0.2938, 0.6158], ["Al", 0.7601, 0.5178, 0.3478], ["O", 0.5302, 0.5208, 0.7638], ["O", 0.518, 0.4275, 0.0734], ["O", 0.059, 0.9243, 0.1363], ["Zr", 0.6069, 0.0194, 0.7258], ["O", 0.8943, 0.2722, 0.7547], ["O", 0.2117, 0.0375, 0.4259], ["O", 0.6226, 0.5736, 0.2978], ["O", 0.5846, 0.3076, 0.5897], ["Zr", 0.5911, 0.9927, 0.3041]]}, "structure_after_r2scan": {"lattice_angstrom": [[11.325, -0.258, 0.116], [-0.258, 11.183, -0.003], [0.116, -0.003, 11.371]], "sites_fractional": [["O", 0.709, 0.8878, 0.8048], ["O", 0.5172, 0.2614, 0.2444], ["O", 0.6979, 0.668, 0.6915], ["Zr", 0.1819, 0.4136, 0.2241], ["Al", 0.0417, 0.2397, 0.7172], ["O", 0.4755, 0.7538, 0.7997], ["O", 0.0274, 0.3183, 0.2256], ["Zr", 0.3455, 0.727, 0.1615], ["Al", 0.4009, 0.4813, 0.9587], ["O", 0.3014, 0.1105, 0.0571], ["Al", 0.8246, 0.4012, 0.8251], ["O", 0.5169, 0.8138, 0.168], ["O", 0.8426, 0.3102, 0.9696], ["Al", 0.8081, 0.5975, 0.6102], ["Al", 0.135, 0.5927, 0.9778], ["Al", 0.5132, 0.618, 0.4042], ["Zr", 0.8693, 0.9455, 0.8915], ["O", 0.2317, 0.4587, 0.4201], ["Zr", 0.8807, 0.2812, 0.3199], ["O", 0.5192, 0.9863, 0.8919], ["O", 0.0719, 0.9011, 0.8838], ["O", 0.6512, 0.6999, 0.9881], ["Zr", 0.8769, 0.9645, 0.1819], ["Zr", 0.4047, 0.2717, 0.1165], ["O", 0.4934, 0.1613, 0.7468], ["O", 0.0368, 0.1402, 0.8459], ["O", 0.1018, 0.1251, 0.6365], ["Al", 0.7984, 0.8141, 0.6965], ["O", 0.4876, 0.6571, 0.5699], ["O", 0.2645, 0.5265, 0.8995], ["O", 0.9169, 0.7182, 0.6135], ["O", 0.3137, 0.4245, 0.1042], ["O", 0.7594, 0.9121, 0.3403], ["O", 0.2373, 0.8334, 0.262], ["O", 0.3553, 0.8687, 0.0248], ["Zr", 0.2008, 0.9483, 0.0149], ["Zr", 0.2166, 0.5132, 0.7282], ["O", 0.3938, 0.3123, 0.9007], ["O", 0.9, 0.0833, 0.0349], ["O", 0.7325, 0.3725, 0.415], ["O", 0.0589, 0.7272, 0.3977], ["Al", 0.8997, 0.1856, 0.9018], ["O", 0.8849, 0.2237, 0.4965], ["O", 0.5461, 0.7991, 0.4026], ["O", 0.8382, 0.8497, 0.0379], ["O", 0.9713, 0.9559, 0.4672], ["Zr", 0.5055, 0.3473, 0.7458], ["Zr", 0.0494, 0.7689, 0.7297], ["O", 0.9785, 0.6406, 0.0765], ["O", 0.1106, 0.3777, 0.7166], ["Zr", 0.8841, 0.7918, 0.4327], ["O", 0.7771, 0.2838, 0.1784], ["O", 0.1715, 0.6371, 0.6067], ["O", 0.6447, 0.1109, 0.4003], ["O", 0.5135, 0.9322, 0.6179], ["Al", 0.2952, 0.9184, 0.3758], ["Al", 0.3166, 0.1484, 0.3617], ["O", 0.8387, 0.4611, 0.6644], ["Al", 0.1146, 0.0183, 0.77], ["O", 0.3849, 0.2433, 0.4643], ["O", 0.7918, 0.6195, 0.459], ["Zr", 0.5651, 0.2766, 0.4065], ["O", 0.76, 0.5376, 0.0974], ["O", 0.8876, 0.4793, 0.2745], ["O", 0.4325, 0.6328, 0.0339], ["O", 0.1717, 0.5974, 0.249], ["O", 0.93, 0.935, 0.7211], ["O", 0.679, 0.3484, 0.7896], ["O", 0.0907, 0.4586, 0.0594], ["O", 0.886, 0.5171, 0.9065], ["Zr", 0.5929, 0.5785, 0.1161], ["Zr", 0.9129, 0.4387, 0.0951], ["Zr", 0.8006, 0.045, 0.4727], ["Zr", 0.0657, 0.745, 0.2053], ["O", 0.7665, 0.8774, 0.5563], ["O", 0.9011, 0.7885, 0.2532], ["Al", 0.4647, 0.8116, 0.5371], ["Zr", 0.8311, 0.6726, 0.9806], ["O", 0.3838, 0.6436, 0.3206], ["Al", 0.5424, 0.6429, 0.7196], ["O", 0.1005, 0.6383, 0.8317], ["Al", 0.1011, 0.0062, 0.536], ["O", 0.7596, 0.1008, 0.8818], ["O", 0.2519, 0.0328, 0.8468], ["O", 0.1459, 0.908, 0.6508], ["Al", 0.3531, 0.3969, 0.4914], ["Zr", 0.4028, 0.1197, 0.8982], ["O", 0.4115, 0.0201, 0.327], ["Zr", 0.2156, 0.6486, 0.4278], ["O", 0.8818, 0.7534, 0.8278], ["O", 0.5365, 0.18, 0.0227], ["O", 0.4863, 0.4571, 0.4287], ["O", 0.2726, 0.2508, 0.2563], ["O", 0.8872, 0.1025, 0.3009], ["O", 0.1889, 0.7239, 0.0572], ["O", 0.7296, 0.1148, 0.6295], ["Zr", 0.5158, 0.8152, 0.9509], ["O", 0.6909, 0.0176, 0.1516], ["O", 0.3171, 0.8118, 0.4836], ["O", 0.3536, 0.4195, 0.6456], ["Zr", 0.7059, 0.1691, 0.0567], ["Zr", 0.7631, 0.297, 0.6109], ["Al", 0.7583, 0.5181, 0.3468], ["O", 0.4976, 0.5183, 0.8123], ["O", 0.5257, 0.4292, 0.0527], ["O", 0.0626, 0.9241, 0.138], ["Zr", 0.6087, 0.0188, 0.7308], ["O", 0.893, 0.2699, 0.7551], ["O", 0.2102, 0.0393, 0.4244], ["O", 0.6293, 0.5839, 0.2953], ["O", 0.5892, 0.3152, 0.587], ["Zr", 0.5846, 0.9382, 0.2908]]}, "run_times": ["r²SCAN and HSE06 on the channel's crystal in our DFT code (4 atoms): 11 s on 16 vCPUs (Intel Xeon).", "melt, quench and vibrations of the glass with PET-MAD, 6 runs (112 atoms): 2,454 to 3,212 s each on 4 vCPUs (AMD EPYC).", "r²SCAN relaxation of the glass in our DFT code, 6 runs (112 atoms): 98 to 473 s each on 16 vCPUs (AMD EPYC, Intel Xeon).", "levels of the glass in our DFT code, once with HSE06 and twice with dielectric-dependent PBE0, 6 runs (112 atoms): 279 to 484 s each on 16 vCPUs (AMD EPYC, Intel Xeon).", "melt and quench of the insulator on the channel with PET-MAD, 10 runs (289 atoms): 643 to 2,499 s each on 16 vCPUs (AMD EPYC, Intel Xeon).", "r²SCAN relaxation of the stack in our DFT code, 10 runs (379 atoms): 356 to 819 s each on 16 vCPUs (AMD EPYC, Intel Xeon)."]}